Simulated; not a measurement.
{"formula": "RbSm2CuSe4", "space_group": "Cmcm", "property": "large polarons", "method": {"name": "r²SCAN+rVV10, by Fröhlich's model and Feynman's solution of it, from the band masses, the Born charges and the vibrations at Γ, with the response to a field in r²SCAN", "program": "our DFT code", "known_error": "In our tests on six simple semiconductors and halides, the electrons' coupling lay within 20% of the value that follows from measurements in five (listed by Devreese, arXiv:cond-mat/0004497) and was half of it in CuCl (whose measured phonon we took from memory), and holes, edges of d or f bands and compounds of Pb, Bi or Po weren't tested; none of those tests used our PAW files with 4f in the core."}, "notes": ["Spin–orbit coupling is left out. Where an edge is made of the levels of Se, other than s levels, it can change that carrier's mass severalfold, and the other values change with the mass.", "With 4f held in the core, the band edges are those of the other electrons, and the real crystal may have a 4f level between them.", "Masses are in electron masses, at the polar phonons' energy from each band edge, and α is the Fröhlich coupling. The model leaves out short-range forces, which can trap a carrier whatever its α.", "Here k is in the reciprocal vectors of the cell that is given.", "The remaining notes are on the crystal's structure and ground state.", "Sm is calculated as trivalent, with its 4f electrons held in the core, so their moment and levels are left out. Its PAW file is pslibrary's, regenerated with an added f projector that was set by agreement with VASP.", "Sm's empty 4f level may really lie below the conduction band, and narrow the gap.", "r²SCAN+rVV10 puts Cu's and Ag's filled d levels too high, so such a compound's gap is typically 0.6 to 1.1 eV too narrow, and can close."], "caution": "Some of these results are doubtful; see the notes after them.", "structure": {"cell": {"a": 4.165, "b": 14.339, "c": 14.424}, "sites": [["Rb", "4c", 0, 0.1086, 0.25], ["Sm", "8f", 0, 0.3652, 0.0628], ["Cu", "4c", 0, 0.838, 0.25], ["Se", "4a", 0, 0, 0], ["Se", "4c", 0, 0.43, 0.25], ["Se", "8f", 0, 0.2638, 0.6132]], "relaxed_in": "r²SCAN+rVV10", "starting_structure": "a measured one from the Crystallography Open Database"}, "values": {"electron_frohlich_coupling": 1.77, "electron_polaron_binding_meV": 39, "electron_polaron_mass_m_e": 0.9, "hole_frohlich_coupling": 1.76, "hole_polaron_binding_meV": 39, "hole_polaron_mass_m_e": 0.9, "mean_longitudinal_polar_phonon_meV": 22}, "ground_state": {"method": "r²SCAN+rVV10", "program": "our DFT code", "energy_above_hull_meV_per_atom": 0, "magnetic_order_without_4f_moments": "none"}, "notes_on_the_results": {"notes": ["ε∞ is 6.64 and ε₀ is 14.6, and 1/ε∞ − 1/ε₀, as a mean over directions, is 0.0817. The longitudinal polar modes that screen most lie between 15 and 27 meV.", "Electrons, at the zone-boundary point k = (0, 1, 0): the conductivity mass is 0.59, and α uses ⟨√m⟩² = 0.72. Summed over the polar modes, α is 1.77, and with a mean phonon of 22 meV the length √(ħ/2mω) is 15.6 Å. The polaron is bound by 39.5 meV, and its mass is 0.90. With the band's anisotropy, the coupling is taken to add to the polaron's mass as α = 2.19 would in a round band. By direction and band, the masses run from about 0.28 to 2.0 or more, so one mass stands for them only roughly.", "Holes, at Γ: the conductivity mass is 0.59, and α uses ⟨√m⟩² = 0.71. Summed over the polar modes, α is 1.76, and with a mean phonon of 22 meV the length √(ħ/2mω) is 15.7 Å. The polaron is bound by 39.3 meV, and its mass is 0.90. With the band's anisotropy, the coupling is taken to add to the polaron's mass as α = 2.19 would in a round band. By direction and band, the masses run from about 0.27 to 1.6 or more, so one mass stands for them only roughly.", "With so narrow a calculated gap, ε∞ and a light band's mass can be far off, and the polarons' values with them."]}, "run_times": {"this_property": ["Our DFT code, r²SCAN+rVV10 finite-difference Γ-point phonons with their ground state (16 atoms, 80 k-points): 14 min on 16 vCPUs (AMD EPYC).", "Our DFT code, r²SCAN DFPT permittivity and Born charges with their ground state (16 atoms, 80 k-points, 384-point k-mesh for the field's response in a reduced basis): 12 min on 16 vCPUs (AMD EPYC).", "Our DFT code, r²SCAN+rVV10 single point with band energies, 2 runs (16 atoms, 80 k-points, bands at 56 k-points): 16 to 18 s each on 16 vCPUs (Intel Xeon).", "Together these used 7.0 vCPU-hours."]}}